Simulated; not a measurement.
{"formula": "AlF3", "space_group": "Pm-3m", "property": "point defect", "of": {"defect": "F vacancy"}, "method": {"name": "HSE06 supercell at one k-point, with the atoms held where r²SCAN left them after a search in PBEsol, and corrected for its size", "program": "VASP 6.6.1, with our DFT code for the band gap and the permittivities, and pydefect 0.10.1 for the correction", "known_error": "Seven anion vacancies' levels were 0.5 eV from measured ones on average."}, "notes": ["Charges from +1 to −1 were calculated, in a supercell of 64 atoms whose images lie 10.2 Å apart. There, at one mean-value k-point, away from Γ, VASP relaxed seven defect structures with PBEsol, and then, with r²SCAN, the best at each charge that the defect held. A relaxation stops, often at its first step in the second functional, once it is predicted to gain under 4 meV more in the first or 8 meV in the second, and that gain is counted. One that runs out of steps may have up to 50 meV left. The size correction (after Kumagai and Oba) uses a static permittivity of 4.6.", "The remaining notes are on the crystal's structure and ground state.", "A real form can lie above another if it is made at high pressure or temperature. DFT can also misrank two forms, as r²SCAN puts rutile above anatase, and hcp Co above bcc.", "The gap of a halide in r²SCAN is typically 25 to 35% too narrow, by our tests."], "caution": "Some of these results are doubtful; see the notes after them.", "structure": {"cell": {"a": 3.596}, "sites": [["Al", "1a", 0, 0, 0], ["F", "3d", 0.5, 0, 0]], "relaxed_in": "r²SCAN", "starting_structure": "a calculated one from the Materials Project"}, "values": {"host_band_gap_eV": 10.12, "stable_charges": [1, 0, -1], "transition_levels": [{"charges": "+1/0", "above_valence_band_eV": 7.08, "below_conduction_band_eV": 3.04}, {"charges": "0/-1", "above_valence_band_eV": 7.55, "below_conduction_band_eV": 2.56}]}, "ground_state": {"method": "r²SCAN", "program": "our DFT code", "energy_above_hull_meV_per_atom": 10, "magnetic_order": "none"}, "notes_on_the_results": {"notes": ["The perfect crystal gains by a distortion that a defect or a carrier set off in another calculation, so it is probably unstable at 0 K, and these numbers are for the undistorted form.", "VASP then ran HSE06 on three of the defect's structures and on the perfect cell, with the atoms held. Those are the states that were stable in r²SCAN or might become so, and the hybrid hasn't tested any other charge. The valence-band top is the perfect cell's highest level, moved by r²SCAN's step from its k-point to the true top, and the gap of 10.1 eV is HSE06's by our DFT code.", "As the Fermi level rises through the gap, the defect's charge goes from +1 to 0, then −1. (+1/0) lies 7.08 eV above the valence-band top and 3.04 eV below the conduction-band bottom. (0/−1) lies 7.55 eV above the valence-band top and 2.56 eV below the conduction-band bottom.", "Counting from the valence-band top, the study from r²SCAN's energies, in the same gap, has (+1/0) at 6.98 eV; (0/−1) at 7.70 eV.", "At a charge of +1, its 2 nearest Al (at first 1.80 Å away) move about 0.2 Å outwards. At a charge of 0, with one unpaired electron and 55% of the atoms' spin on two Al, its 2 nearest Al (at first 1.80 Å away) move about 0.1 Å inwards. At a charge of −1, its 2 nearest Al (at first 1.80 Å away) move about 0.45 Å inwards.", "HSE06 often makes so wide a gap too narrow, by a few tenths of an eV or, in the widest, by over 2 eV, so levels may lie further from one edge or both than is given, and one just inside the true gap may be missed.", "The remaining notes are on the crystal's structure and ground state.", "The crystal's relaxation began in space group P321 with 12 atoms in the primitive cell, and ended within 0.03 Å of the higher symmetry of space group Pm-3m.", "The crystal lies 10 meV per atom above another structure of this formula, a measured one (COD 1000467) in space group R-3c."]}, "run_times": {"this_property": ["Our DFT code, r²SCAN single point (4 atoms, 256 k-points): 4 s on 4 vCPUs (AMD EPYC).", "Our DFT code, HSE06 single point with band energies (4 atoms, 108 k-points, bands at 1 k-point): 4 s on 16 vCPUs (AMD EPYC).", "Our DFT code, r²SCAN single point with band energies (4 atoms, 500 k-points, bands at 4 k-points): 5 s on 4 vCPUs (AMD EPYC).", "Our DFT code, r²SCAN DFPT Γ-point phonons, permittivity and Born charges with their ground state (4 atoms, 256 k-points, further k-points of its own for the field's response): 6 s on 4 vCPUs (AMD EPYC).", "pydefect, finite-size charge corrections, 8 runs: 2 to 3 s each on 4 vCPUs (AMD EPYC), summing to 17 s.", "Its runs, timed or not, include those on the perfect crystal, and the semilocal search for the defect's structures."]}}